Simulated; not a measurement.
{"material": "amorphous Ta₅₇Zr₄₃ oxide", "nominal_atomic_percent": {"O": 69.56, "Ta": 17.35, "Zr": 13.09}, "how_its_cells_were_made": "The learned potential PET-MAD-S 1.6 cooled 6 melts of about 101 atoms (starting temperature 4000 to 4500 K) at 89 to 98 K/ps, with its pressure corrected to DFT's, to 45% of their starting temperature, and then to 300 K in a few ps. VASP, in r²SCAN+rVV10 without spin, then relaxed each glass's atoms and volume at 0 K. Springs kept the hot anions from pairing. So fast a quench leaves more disorder than a real glass has, and the composition may really crystallise or unmix.", "cell": "Number 2 of 6. One cell's values scatter about the glass's.", "atoms_in_the_cell": {"O": 71, "Ta": 18, "Zr": 13}, "structure": {"method": "A learned potential's quench, last relaxed in r²SCAN+rVV10 by our DFT code.", "cubic_cell_side_angstrom": 11.183, "positions_angstrom": {"O": [[4.95, 4.34, 8.6], [9.5, 8.21, 8.09], [10.74, 3.74, 11.11], [3.5, 5.94, 2.07], [2.7, 10.54, 4.5], [7.1, 1.86, 4.02], [2.95, 3.06, 3.17], [10.98, 3.53, 6.09], [9.66, 0.42, 3.02], [0.42, 6.13, 1.42], [0.16, 8.45, 2.86], [7.51, 4.64, 9.94], [2.51, 9.66, 8.91], [2.77, 0.38, 7.32], [1.8, 7.89, 4.98], [2.47, 3.69, 10.05], [9.21, 3.73, 7.87], [5.27, 0.4, 5.97], [9.22, 5.87, 0.32], [4.88, 2.93, 0.87], [1.74, 6.17, 10.18], [5.11, 9.15, 0.5], [7.69, 10.73, 5.55], [7.95, 8.25, 10.85], [3.54, 7.07, 8.57], [5.14, 9.46, 8.97], [8.39, 7.82, 2.17], [6.7, 9.46, 3.34], [3.27, 8.43, 2.52], [4.46, 6.07, 10.8], [8.24, 2.47, 1.84], [10.9, 7.66, 10.79], [4.91, 1.47, 2.97], [10.71, 3.01, 3.44], [2.1, 5.04, 7.64], [1.79, 0.81, 9.73], [9.76, 6.19, 3.12], [8.49, 4.21, 4.01], [0.53, 9.73, 6.74], [7.29, 11.0, 0.39], [10.87, 6.02, 6.17], [4.84, 6.6, 6.59], [1.25, 10.66, 2.33], [6.09, 7.12, 1.46], [1.19, 7.5, 7.79], [5.22, 0.72, 9.78], [7.2, 4.71, 1.31], [0.27, 9.58, 9.53], [6.59, 8.59, 6.61], [7.24, 5.39, 6.92], [8.01, 2.17, 10.21], [0.47, 1.12, 6.79], [6.19, 3.16, 6.18], [6.42, 6.95, 9.1], [6.89, 6.85, 4.54], [3.57, 5.27, 5.15], [1.16, 5.28, 3.8], [8.98, 1.77, 5.55], [5.79, 4.59, 3.54], [7.86, 10.35, 8.98], [0.34, 3.01, 8.69], [9.28, 8.46, 5.08], [9.93, 9.57, 0.87], [1.86, 2.4, 0.98], [10.83, 1.13, 0.28], [10.57, 5.65, 8.99], [7.51, 1.59, 7.75], [10.26, 0.35, 8.73], [3.52, 0.18, 0.8], [2.84, 8.38, 11.06], [3.8, 8.84, 6.6]], "Ta": [[3.62, 1.83, 1.67], [7.06, 0.58, 9.85], [1.55, 8.12, 9.56], [1.9, 9.1, 3.5], [0.92, 11.01, 8.09], [9.09, 2.17, 3.63], [4.16, 7.4, 0.98], [3.48, 5.11, 9.32], [0.17, 4.62, 7.6], [2.88, 4.85, 3.46], [3.67, 10.63, 6.1], [7.49, 8.94, 4.99], [10.26, 7.53, 1.66], [10.77, 11.07, 1.61], [5.41, 7.96, 7.95], [1.06, 2.34, 10.49], [6.93, 1.33, 5.88], [11.18, 5.63, 10.82]], "Zr": [[7.69, 5.94, 2.96], [10.65, 8.07, 6.54], [6.98, 9.22, 1.34], [5.85, 5.2, 5.54], [8.65, 3.66, 0.19], [10.51, 4.79, 4.46], [9.94, 1.88, 7.4], [7.11, 6.38, 10.87], [3.89, 10.36, 10.3], [6.23, 2.97, 2.46], [7.21, 3.84, 8.06], [9.39, 9.29, 9.7], [2.8, 6.83, 6.52]]}}, "density": {"method": "The volume that VASP's r²SCAN+rVV10 gave after the learned potential's quench.", "known_error": "It was 4% from the measured density (root mean square) in 45 oxide glasses and dense films.", "g_per_cm3": 6.62}, "thermal_conductivity": {"method": "Calculated by the harmonic theory of Allen and Feldman, in r²SCAN+rVV10 without spin, by our plane-wave PAW DFT code. That relaxed the cell's atoms again at its volume, to 0.003 eV/Å, and found its force constants by perturbation theory, at 500 eV and Γ. They were interpolated to 4×4×4 wavevectors, with the long-ranged forces of the Born charges. A mode's diffusivity sums its couplings to the others by the heat flux, and we gave that sum's delta function a Gaussian's standard deviation of 1.1 meV, which is four spacings of the lower half of the modes. The modes have Bose–Einstein statistics, and the structure is frozen at every temperature. Anharmonicity, the long free paths of sound waves, any electrons' heat and a film's interfaces are left out.", "known_error": "It usually reads low, and it failed its check on films. For about 55 bulk oxide glasses at room temperature, it gave a median 0.8 of the measured value, and 0.65 to 1.1 for eight in ten. About a quarter of those were measured as diffusivities, which we multiplied by our own heat capacities. For 19 oxide and nitride films the median was 0.8 too, but that range was 0.5 to 1.6, and it predicted the changes between one laboratory's films no better than assuming none. In–Zn and In–Ga–Zn oxides read 0.45 to 0.75, and no oxide of Hf or Zr could be checked. Other temperatures are nearly unchecked, and the cold values can be much lower still, as Si₃N₄'s was at 100 K.", "cautions": ["Some of these results are doubtful; see the notes after them."], "at_300_k_w_per_m_k": 0.726, "along_x_y_and_z_at_300_k_w_per_m_k": [0.68, 0.747, 0.752], "by_temperature_w_per_m_k": {"100 K": 0.376, "150 K": 0.509, "200 K": 0.605, "250 K": 0.675, "300 K": 0.726, "400 K": 0.793, "500 K": 0.832, "600 K": 0.856}, "notes_on_the_results": {"cautions": ["In this cell, some interpolated modes away from Γ are imaginary, and are left out."]}}, "dielectric_response": {"method": "Perturbation theory in r²SCAN+rVV10 by our DFT code, on a shifted 2×2×2 mesh, with the ions' part from the harmonic modes at Γ. One soft mode can dominate that part in a cell.", "known_error": "These weren't themselves checked against measurements. In 356 oxide cells both constants were a median 2% above those of a method in VASP, whose static constant erred by about 25% against measured oxides. That one was 1.6 to 1.8 times too high for five of nine films with much La or Zr, and only 0.4 to 0.6 of the four highest measured constants, those of Nb₂O₅, SrTa₂O₆, LaLuO₃ and a bismuth borate.", "electronic_dielectric_constant": 4.31, "static_dielectric_constant": 20.3, "mean_born_charges_e": {"O": -2.46, "Ta": 5.93, "Zr": 5.24}}, "run_times": ["r²SCAN+rVV10 relaxation, perturbation theory with a field and Allen–Feldman sums in our DFT code (102 atoms): 682 s on 16 vCPUs (AMD EPYC)."]}